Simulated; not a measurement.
{"formula": "Ba3CoN2F", "space_group": "P4/mmm", "property": "magnetocrystalline anisotropy and orbital moments", "method": {"name": "r²SCAN with spin–orbit coupling, in the projected form, by second variation, summed by tetrahedra", "program": "dft", "known_error": "On 20 ferromagnetic metals in our tests, given their measured structures and orders, it had the measured easy direction for 16 and the anisotropy constant within a factor of two for 10, but another order can reverse its sign. r²SCAN has no unique form for spins that can tilt. On 60 random magnets with small cells, in the DFT code but with smearing, older PAW data and coarser k-meshes, the spin–orbit part in its multicollinear form, which we trust less, differed from the projected form's by a median of 21%, and had the other sign for 6. In the projected form, second variation came within 10% of self-consistent runs for 56 of the 58 of those that had both."}, "notes": ["These values belong to the calculated collinear order, which may well not be the real one, and another order would have others.", "The anisotropy is for 0 K, and includes the dipolar energy. We haven't tested the orbital moments against measurements.", "The remaining notes are on the crystal's structure and ground state.", "A non-collinear magnetic order, of which none was calculated, may be lower.", "r²SCAN can give a metal moments that are too large, or that the real one lacks, and can choose the wrong order."], "caution": "Some of these results are doubtful; see the notes after them.", "values": {"anisotropy_constant_MJ_per_m3": -0.024, "anisotropy_energy_meV_per_magnetic_atom": -0.022, "easy_plane_at_right_angles_to": "c", "direction_is_clear_of_the_k_point_error": true, "orbital_moments_μB": {"spins along c": {"Co": 0.079, "N": -0.004}, "spins along a": {"Co": 0.071, "N": 0.002}}}, "structure": {"cell": {"a": 4.079, "c": 9.003}, "sites": [["Ba", "1a", 0, 0, 0], ["Ba", "2h", 0.5, 0.5, 0.3082], ["Co", "1b", 0, 0, 0.5], ["N", "2g", 0, 0, 0.3003], ["F", "1c", 0.5, 0.5, 0]], "relaxed_in": "r²SCAN", "starting_structure": "a calculated one, made by putting other elements into a structure from the Materials Project or the Crystallography Open Database and relaxing it with the learned potential PET-OMat"}, "ground_state": {"method": "r²SCAN", "program": "dft", "energy_above_hull_meV_per_atom": 84, "magnetic_order": "antiferromagnetic"}, "notes_on_the_results": {"notes": ["In the calculated order, spins are parallel out to 8.16 Å, and opposed in all of the Co–Co pairs at 9.00 Å and in none at 9.12 Å. The real crystal's pattern can be another.", "Spin–orbit coupling is added to the collinear state by second variation. In r²SCAN the spin moments within atomic spheres are Co ±1.72, N ±0.11 μB.", "The spins lie in the plane at right angles to c. Along c they cost 0.0220 meV per magnetic atom more, so K = −0.0235 MJ/m³, to within about 0.0106 from the k-points and how they are summed.", "In meV per magnetic atom, the energy along a less that along c is made of −0.0257 from spin–orbit coupling in second variation with smearing, +0.0077 from removing the smearing and −0.0041 from the dipolar fields between the atoms (without a sample's shape). Half the change in each element's spin–orbit energy is Ba −0.0578, Co +0.0530, N −0.0298, F −0.0001. That splits what two elements cause together equally between them, and would add up to the first part if second order were exact.", "Orbital moments are means over a site's atoms, projected on orthogonalised (Löwdin) atomic orbitals, in second variation, and positive where parallel to the atom's spin.", "The elements' parts nearly cancel, so second variation may be far off a self-consistent result.", "The dipolar part is summed over the spin density of the run without spin–orbit coupling. It leaves out each atom's field on itself, taking an atom to be all the points that lie nearest to it. With touching spheres as the atoms, it would be −0.0061 meV per magnetic atom, in place of −0.0041.", "In its projected form, r²SCAN sees the spin density only along the direction that is being tested, so a tilt of the spins away from that direction has no exchange field.", "The finest k-mesh has 1,296 points. The directions' energies are summed on it by tetrahedra, which have no smearing but converge more slowly with the k-mesh. The density, the spin and orbital moments and the elements' shares have a Gaussian smearing of 0.1 eV. The PAW data and the cutoff, of 627 eV, are the defaults of the DFT code.", "The remaining notes are on the crystal's structure and ground state.", "Without a U, r²SCAN may turn an insulating nitride with moments into a metal: in our tests HSE06 opened a gap of over 0.3 eV in 12 of 40 such metals."]}, "run_times": {"this_property": ["r²SCAN single point (14 atoms, 162 k-points, spin-polarised): 19 s on 4 vCPUs (Intel Xeon).", "NumPy and SciPy, dipolar sum over the spin density: 6 s on 4 vCPUs (Intel Xeon).", "r²SCAN single point with force-theorem magnetic anisotropy, continued from the converged state, 2 runs (14 atoms, 162 k-points, spin-polarised): 73 s and 4.4 min (1,296-point k-mesh for the non-self-consistent bands) on 4 vCPUs (Intel Xeon).", "Together these used 24 vCPU-minutes."]}}